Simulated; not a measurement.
{"formula": "LaAg2BiO2Se2", "space_group": "P4mm", "property": "infrared spectrum", "method": {"name": "r²SCAN, from the harmonic vibrations at Γ and the Born charges", "program": "dft", "known_error": "In our tests of r²SCAN on 200 measured infrared and Raman lines of 41 crystals, half of the frequencies were within 1.6% and nine in ten within 7%, soft ones worst, but no intensity was compared with a measurement."}, "notes": ["By symmetry, the optical modes are 2B1, seen in Raman spectra alone; and 5A1 + 7E, seen in both Raman and infrared spectra.", "Only a few kinds of bond are examined in naming a mode's motion, so it may also stretch others.", "The lines are at their harmonic, transverse frequencies. Stability away from Γ wasn't calculated. Intensities are areas, averaged over directions and for a mole of the formula as it's written. A relative one has the largest as 100, and is null where symmetry forbids the line. Brackets give the direction of the field that is absorbed. Only the main shares of the kinetic energy are given.", "r²SCAN can greatly overstate the polar distortion of a salt of Pb or Bi, and the frequencies and the static permittivity may then be well off.", "The remaining notes are on the crystal's structure and ground state.", "The ground state's two gaps alone don't show whether spin–orbit coupling has inverted the bands.", "r²SCAN puts Cu's and Ag's filled d levels too high, so such a compound's gap is typically 0.6 to 1.1 eV too narrow, and can close.", "With spin–orbit coupling a gap in r²SCAN is usually too narrow, unless the bands are inverted, so it needn't be nearer the real one than the gap without."], "caution": "Some of these results are doubtful; see the notes after them.", "values": {"infrared_active_lines": 12, "strongest_line_cm-1": 247, "its_intensity_km_per_mol": 3275, "total_intensity_km_per_mol": 6710, "highest_polar_longitudinal_frequency_cm-1": 499, "lines": [{"frequency_cm-1": 17, "symmetry": "E (⊥ c)", "relative_intensity": 21, "raman_active": true, "kinetic_energy": "Bi 62%, Se 25%"}, {"frequency_cm-1": 44, "symmetry": "E (⊥ c)", "relative_intensity": 15, "raman_active": true, "kinetic_energy": "Ag 57%, Se 23%, La 16%"}, {"frequency_cm-1": 64, "symmetry": "B1", "relative_intensity": null, "raman_active": true, "kinetic_energy": "Ag 100%"}, {"frequency_cm-1": 78, "symmetry": "A1 (∥ c)", "relative_intensity": 2, "raman_active": true, "kinetic_energy": "Ag 35%, Bi 32%, Se 16%"}, {"frequency_cm-1": 87, "symmetry": "E (⊥ c)", "relative_intensity": 0, "raman_active": true, "kinetic_energy": "Se 56%, Ag 23%"}, {"frequency_cm-1": 112, "symmetry": "E (⊥ c)", "relative_intensity": 4, "raman_active": true, "kinetic_energy": "La 43%, Se 41%"}, {"frequency_cm-1": 133, "symmetry": "E (⊥ c)", "relative_intensity": 0, "raman_active": true, "kinetic_energy": "Ag 68%, Se 31%"}, {"frequency_cm-1": 137, "symmetry": "A1 (∥ c)", "relative_intensity": 10, "raman_active": true, "kinetic_energy": "Se 61%, Ag 33%"}, {"frequency_cm-1": 153, "symmetry": "A1 (∥ c)", "relative_intensity": 2, "raman_active": true, "kinetic_energy": "Se 48%, La 31%, Bi 19%"}, {"frequency_cm-1": 175, "symmetry": "A1 (∥ c)", "relative_intensity": 0, "raman_active": true, "kinetic_energy": "Se 52%, La 31%, Bi 16%"}, {"frequency_cm-1": 247, "symmetry": "E (⊥ c)", "relative_intensity": 100, "raman_active": true, "kinetic_energy": "O 89%", "motion": "stretches Bi–O"}, {"frequency_cm-1": 329, "symmetry": "B1", "relative_intensity": null, "raman_active": true, "kinetic_energy": "O 100%", "motion": "stretches La–O and Bi–O"}, {"frequency_cm-1": 406, "symmetry": "E (⊥ c)", "relative_intensity": 1, "raman_active": true, "kinetic_energy": "O 99%", "motion": "stretches La–O"}, {"frequency_cm-1": 425, "symmetry": "A1 (∥ c)", "relative_intensity": 49, "raman_active": true, "kinetic_energy": "O 92%", "motion": "stretches La–O and Bi–O"}]}, "structure": {"cell": {"a": 4.066, "c": 9.49}, "sites": [["Ag", "2c", 0.5, 0, 0], ["La", "1a", 0, 0, 0.3693], ["Bi", "1b", 0.5, 0.5, 0.6255], ["O", "2c", 0.5, 0, 0.5044], ["Se", "1a", 0, 0, 0.8064], ["Se", "1b", 0.5, 0.5, 0.204]], "relaxed_in": "r²SCAN", "starting_structure": "a calculated one from the Open Quantum Materials Database"}, "ground_state": {"method": "r²SCAN", "program": "dft", "energy_above_hull_meV_per_atom": 11, "magnetic_order": "none"}, "notes_on_the_results": {"notes": ["The Born charges, as means over directions and each element's atoms, are 1.20 for Ag, 4.80 for La, 5.83 for Bi, −3.68 for O and −2.83 for Se. A line's dipole needn't follow from the mean Born charges, since their principal values run from 4.41 to 6.53 for Bi.", "The polar mode at 17 cm⁻¹ is so soft that a small error in the forces would move it far.", "The lowest vibration at Γ, at 17 cm⁻¹, is too near zero to tell whether the crystal would distort.", "In this method a strain lowers the structure's energy, so it is mechanically unstable, and these values are for it undistorted.", "Spin–orbit coupling may invert the bands, and these values, which leave it out, could then be far off."]}, "run_times": {"this_property": ["r²SCAN DFPT Γ-point phonons, permittivity and Born charges with their ground state (8 atoms, 144 k-points, 486-point k-mesh for the density and further k-points of its own for the field's response): 91 s on 16 vCPUs (AMD EPYC).", "r²SCAN DFPT Γ-point phonons with their ground state (8 atoms, 576 k-points): 72 s on 16 vCPUs (AMD EPYC).", "Together these used 43 vCPU-minutes."]}}